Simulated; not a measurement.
{"property": "migration barrier of a dopant or an impurity", "host": "GaAs", "host_structure": "zinc-blende", "guest": "Ru", "defect": "interstitial Ru", "charge": 2, "unpaired_electrons": 0, "choice_of_charge": "A rough first look in r²SCAN tried the charges +2, +1 and 0. This one was taken as the lowest of those over part of the gap. It needn't be the stable one at a given Fermi level.", "definition": "The highest point of the lowest path that was found on which the guest can travel without end in at least one direction, counted from the defect's lowest form (a form is a relaxed local minimum), at a fixed charge and spin. As for diffusion in equilibrium, the path needn't pass through that form, though a guest that starts there has to get out of it first. The guest may take a host atom's site while that atom stays beside it (within 3.3 Å for the lowest form, unless the path has a lower one, and about 4.7 Å on the way, or 0.3 Å more in the larger cell). It leaves out the energy to form the defect, and any trapping at others.", "method": "Plane-wave PAW DFT in our DFT code, on the host's r²SCAN lattice, with the supercell fixed and all atoms free. Forms were relaxed from many starts and joined by climbing-image elastic bands, in r²SCAN at 420 eV, in 64 sites with 2×2×2 k-points. The search then went on from its low forms and hops in 216 sites with one mean-value k-point. In all it took 212 relaxations and 102 bands in r²SCAN. r²SCAN's barrier is from single points on the deciding structures, at 520 eV with 2×2×2 k-points. HSE06's adds to each of those the change from r²SCAN to HSE06 in the 64-site cell, where both relaxed the forms and the bands. HSE06 had no search of its own. The barrier has no spin polarisation. Single points at 420 eV, with the searches' k-points, then tested the lowest form and the highest saddle against r²SCAN's triplet and, if that lay under 2.5 eV above, against a start with opposite spins. Warnings about magnetism can come from those. A charged cell has a uniform background, and no correction, which would nearly cancel in a barrier. There is no zero-point, thermal, spin–orbit or added dispersion term.", "known_errors": "Against measured barriers of interstitials, r²SCAN missed 13 in covalent semiconductors, mostly silicon, by 0.11 eV on average (at worst 0.75 too low); 5 of H, Li and He in TiO₂, SnO₂ and In₂O₃ by 0.42 eV on average (at worst 1.15 too low); and 10 loosely measured ones, most in nitrides, by 0.43 eV on average (at worst 1.15 too low). HSE06 did about as well. None was of a halogen or in HfO₂, ZrO₂ or Al₂O₃, and a measured barrier can include trapping or be along a harder direction. The search can miss a lower form or path. A second one, with other random starts and twice the effort, moved 3 of 97 barriers by over 0.1 eV. VASP, on the same structures, came within 0.02 eV of 18 r²SCAN barriers of closed-shell defects in hosts with a gap, on average, and 0.11 at worst.", "doubts": ["Some of these results are doubtful; see the notes after them."], "migration_barrier_eV": {"r2SCAN": 1.52, "HSE06": 1.74}, "r2SCAN_barrier_is_for_travel": "in all three dimensions", "directions": {"about": "These are r²SCAN's as relaxed, and those by extent count from form A. Directions and planes are in the conventional cell, and stand for their equivalents, which together may span more dimensions than one path does. All but the lowest had a lighter search, and so are upper bounds.", "r2SCAN_barriers_by_extent_of_travel_eV": {"in all three dimensions": 1.49}}, "path": {"about": "Structures and energies here are r²SCAN's as relaxed, before the final single points, and energies count from form A. A letter stands for all of a form's copies by symmetry, and a hop may be taken either way. Up to five of the lowest forms are listed, with those on the path. Other atoms than those named may lie well off their sites. A hop's end can differ from its form's energy, since with few k-points the copies do, and since nearly alike structures count as one form.", "forms": {"A": {"r2SCAN_energy_eV": 0.0, "is": "Ru between the sites. Nearest to the guest are 4 Ga at 2.60 to 2.62 Å and 6 As at 2.79 to 2.80 Å."}, "B": {"r2SCAN_energy_eV": 0.42, "is": "Ru on a site of Ga, with a displaced Ga atom 2.4 Å from it. Nearest to the guest are 4 As at 2.41 to 2.46 Å and 1 Ga at 2.43 Å."}, "C": {"r2SCAN_energy_eV": 0.94, "is": "Ru between the sites. Nearest to the guest are 3 As at 2.39 Å and 3 Ga at 2.55 to 2.56 Å."}, "D": {"r2SCAN_energy_eV": 1.19, "is": "Ru between the sites. Nearest to the guest are 1 As at 2.19 Å and 3 Ga at 2.56 to 2.58 Å."}, "E": {"r2SCAN_energy_eV": 1.36, "is": "Ru on a site of Ga, with a displaced Ga atom 2.6 Å from it. Nearest to the guest are 4 As at 2.38 to 2.47 Å and 1 Ga at 2.56 Å."}}, "hops": [{"hop": 1, "between": ["A", "C"], "largest_moves": "Ru by 1.7 Å", "r2SCAN_energies_along_it_eV": [0.0, 0.1, 0.94, 1.49, 1.09], "is_the_highest": true, "its_moments_or_occupations_change_on_the_way": true}, {"hop": 2, "between": ["C", "D"], "largest_moves": "Ru by 0.9 Å", "r2SCAN_energies_along_it_eV": [1.09, 1.16, 1.39, 1.29, 1.26]}], "a_sequence_of_hops_that_repeats": [1, 2, 2, 1], "at_the_highest_saddle": "Nearest to the guest are 1 Ga at 2.37 Å, 3 As at 2.41 to 2.56 Å and 2 Ga at 2.65 Å."}, "other_spins_with_energies_over_this_lowest_form": [{"unpaired_electrons": 2, "lowest_form_eV": {"r2SCAN_in_the_smaller_cell": 0.57}, "top_of_its_path_eV": {"r2SCAN_in_the_smaller_cell": 1.29}}, {"unpaired_electrons": 4, "lowest_form_eV": {"r2SCAN_in_the_smaller_cell": 0.89}, "top_of_its_path_eV": {"r2SCAN_in_the_smaller_cell": 1.36}}], "r2SCAN_as_relaxed_by_sites_in_the_supercell_eV": {"64": 1.5, "216": 1.49, "64, for the larger cell's form and saddle": 1.51}, "structures": {"about": "The cells are the host's r²SCAN ones. The atoms are those within 4.5 Å of the guest, in Å from it, as r²SCAN relaxed them. The saddle needn't lie beside the lowest form.", "space_group": "F-43m (216)", "conventional_cell_ang": [[5.667, 0.0, 0.0], [0.0, 5.667, 0.0], [0.0, 0.0, 5.667]], "supercell_ang": [[0.0, 0.0, 17.001], [17.001, 0.0, 0.0], [0.0, 17.001, 0.0]], "lowest_form": ["Ru 0.00 0.00 0.00", "Ga 1.50 1.50 -1.50", "Ga -1.52 -1.52 -1.50", "Ga 1.50 -1.52 1.52", "Ga -1.52 1.50 1.52", "As 2.79 -0.01 0.01", "As -0.01 -0.01 -2.79", "As -0.01 2.79 0.01", "As -0.01 -2.80 0.01", "As -0.01 -0.01 2.80", "As -2.80 0.00 0.00"], "highest_saddle": ["Ru 0.00 0.00 0.00", "Ga 2.23 0.56 -0.57", "As 0.44 2.14 1.02", "As 0.44 -1.02 -2.14", "As -2.26 -0.85 0.85", "Ga -0.82 0.58 2.46", "Ga -0.82 -2.46 -0.58", "As -2.24 1.97 -1.97", "Ga -0.88 3.46 -0.56", "Ga -0.88 0.56 -3.46", "As 3.50 -0.91 0.91", "Ga -3.70 0.57 -0.57", "Ga 2.01 -2.30 2.29", "As 0.62 -0.90 3.76", "As 0.62 -3.76 0.90", "As 3.49 1.99 -2.00"]}, "notes_on_the_results": {"doubts": ["At the highest saddle the closed shell isn't the lowest electronic state. With opposite spins free to part, and no net moment, a single point is lower in r²SCAN by 0.35 eV; in HSE06, on r²SCAN's structure in the smaller cell, by 0.31 eV; in HSE06, at its own highest saddle in the smaller cell, by 0.28 eV. In r²SCAN a state with two unpaired electrons is 0.43 eV lower than the closed shell. The barrier as calculated is the closed shell's, and so may be too high, though another hop, which wasn't tested, could limit its fall.", "If the spin changes on the way, to 2 unpaired electrons, the barrier in r²SCAN in the smaller cell could be as low as 1.29 eV. The crossing between the spins wasn't calculated.", "If the spin changes on the way, to 4 unpaired electrons, the barrier in r²SCAN in the smaller cell could be as low as 1.36 eV. The crossing between the spins wasn't calculated."]}, "warnings_in_any_run_including_those_set_aside": {"cutoff_below_recommended": "The cutoff of 420 eV is below the recommended 500 eV.", "changed_orbitals": "An atom's p, d or f electrons moved to other orbitals or atoms between two SCF runs.", "neb_electronic_states": "The barrier may be based on energies from two different electronic states.", "neb_end_point": "The first end point is at least 0.020 eV higher than another geometry on the same side of the energy maximum, so the barrier from this end point is underestimated.", "lost_moment": "An atom or the cell lost its initial magnetic moment.", "changed_spin": "The magnetic moment of an atom or the cell changed by 0.3 Bohr magnetons between two SCF runs.", "barrier_in_doubt": "The path is highest at an end point, so it has no barrier, to the accuracy of force_tolerance.", "excitonic_instability": "At the first end point: This calculation may have missed a lower-energy state that has a band gap or unpaired electrons.", "gap_may_close": "At the first end point: The band gap may be spurious or overestimated because this calculation uses exact exchange with too few k-points."}, "run_times": ["a first look at one charge, with several r²SCAN relaxations side by side, in our DFT code (65 atoms): 2,295 s on 16 vCPUs (AMD EPYC).", "a stretch of the search, which is many r²SCAN relaxations and elastic bands, in our DFT code, 6 runs (65 atoms): 2,509 to 6,801 s each on 16 vCPUs (AMD EPYC).", "r²SCAN single point, in our DFT code, 12 runs (65 atoms): 37 to 220 s each on 16 vCPUs (AMD EPYC).", "a stretch of the search, which is many r²SCAN relaxations and elastic bands, in our DFT code, 14 runs (65 to 217 atoms): 1,410 to 10,143 s each on 32 vCPUs (AMD EPYC, Intel Xeon).", "r²SCAN single point, at the higher cutoff and on the finer mesh, in our DFT code, 3 runs (217 atoms): 573 to 856 s each on 16 vCPUs (AMD EPYC).", "relaxations in r²SCAN and then in HSE06, in our DFT code, 2 runs (65 atoms): 416 to 860 s each on 16 vCPUs (AMD EPYC).", "elastic bands in r²SCAN and then in HSE06, with their ends' relaxations, in our DFT code, 2 runs (65 atoms): 1,599 to 2,289 s each on 16 vCPUs (AMD EPYC).", "elastic bands in r²SCAN and then in HSE06, with their ends' relaxations, in our DFT code, 5 runs (65 atoms): 1,731 to 6,300 s each on 32 vCPUs (AMD EPYC, Intel Xeon).", "HSE06 single point, in our DFT code, 2 runs (65 atoms): 320 to 1,030 s each on 16 vCPUs (AMD EPYC, Intel Xeon).", "r²SCAN single points that test a closed shell against spin-polarised states, in our DFT code (217 atoms): 1,055 s on 32 vCPUs (AMD EPYC).", "r²SCAN and HSE06 single points that test a closed shell against spin-polarised states, in our DFT code, 2 runs (65 atoms): 1,989 to 2,187 s each on 16 vCPUs (AMD EPYC).", "r²SCAN single point, at the higher cutoff and on the finer mesh, in our DFT code, 3 runs (217 atoms): 709 to 1,135 s each on 32 vCPUs (AMD EPYC).", "HSE06 single point, in our DFT code (65 atoms): 629 s on 32 vCPUs (AMD EPYC)."]}